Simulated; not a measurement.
{"material": "amorphous SiO₂/largely crystalline HfO₂ with an oxide layer of 75% Zr and 25% Ti", "family": "dipole layers between amorphous silica and largely crystalline hafnia", "design": {"dopant": "Zr", "codopant": "Ti", "share": 25}, "added_cations_1e14_per_cm2": {"Ti": 1.81, "Zr": 5.44}, "method": "Learned potentials made this structure. NEP89 quenched the two films, and PET-MAD relaxed them, and then, with every mass set to 25 u, melted the middle of the stack at 5000 K, held it at 3200 K for 4.5 ps, cooled it to 1400 K in 9 ps and then to 100 K, and relaxed it. r²SCAN at 500 eV (PAW, Γ point, dipole correction) then relaxed it for up to 12 steps, towards 0.12 eV/Å. Atoms tagged 0 stayed where the potentials put them, and those tagged 2 moved as one body. The undoped stacks' and crystalline oxides' values were calculated beforehand in the DFT code, with the same PAW files. A threshold shift is the vacuum step of a blank, which is the same stack with a layer of HfO₂, less this stack's.", "check_against_measurements": "This method missed its check: for six elements, differences between mean shifts were 0.32 V off, where 0.25 was allowed and predicting no change gives 0.44. That supports a large change's direction, and not its size. The other quantities are unchecked. Measured with Ti alone, in other stacks: about +0.25 V for 1 nm of its oxide (Maeng et al., Applied Physics Letters 96, 082905, 2010). No measured shift was compared for Zr.", "limits": "There is no silicon channel, gate metal or fixed charge, and the layer was put at the interface by hand. The potentials have no explicit long-range electrostatics. PET-MAD's energies favour large dipoles more than r²SCAN's do, so it probably exaggerates differences between layers. The slab's free faces can set its gap. The melt's height is fixed by an assumed volume for each oxide, which the added thickness mostly repeats.", "note": "This is one small glass. Its step scatters from glass to glass by 0.6 to 1.2 V, depending on the layer, so only the mean of many is a prediction. A state's shares are as the DFT code divides it among the atoms, and another division would give other shares.", "zero_of_the_shifts": "The blank only adds HfO₂ to HfO₂, which should shift nothing, yet its vacuum step lies 0.26 ± 0.05 V from that of the stack with no layer, for an unknown cause. So the zero of these shifts is unsure by about that much, and those from the blank were mostly more negative than the measured ones. This layer's mean shift is negative from the blank and positive from the stack with no layer, so the calculation doesn't show which way it moves a threshold.", "threshold_shift_of_all_cells_V": {"mean": -0.047, "standard_error": 0.061, "cells": 127, "mean_from_the_stack_with_no_layer": 0.218}, "r2SCAN": {"vacuum_step_hafnia_less_silica_eV": -1.944, "slab_gap_eV": 3.679, "highest_filled_state_shares": {"Si": 0.01, "O": 0.96, "Hf": 0.03, "Zr": 0.01, "Ti": 0.0}, "lowest_empty_state_shares": {"Si": 0.0, "O": 0.21, "Hf": 0.02, "Zr": 0.07, "Ti": 0.7}, "threshold_shift_V": -0.078, "largest_force_left_eV_per_angstrom": 0.095, "dopants": {"Ti": {"effective_coordination_number": 4.76, "oxygen_bond_angstrom": 1.912, "share_of_its_oxygens_on_Si": 0.42, "share_of_its_oxygens_on_Hf": 0.25}, "Zr": {"effective_coordination_number": 4.92, "oxygen_bond_angstrom": 2.051, "share_of_its_oxygens_on_Si": 0.48, "share_of_its_oxygens_on_Hf": 0.28}}, "Si_O_Si_bridges": 40, "oxygens_on_one_Si": 16, "O_O_bonds": 0}, "structure_from_the_learned_potentials": {"cell_angstrom": [10.5, 10.5, 29.0], "elements": "Si O Si O Si O Si Si O O O Si O Si O O O Si O O O O Si O Si O O O O Si O O O O O O Si Si Si Si Si O O O O O Si O O O O O O O O O Si O O O Si Si O O O Si O Si O O Si Si O O Hf Hf O O Hf O Hf O O O O Hf Hf O Hf O Hf O O Hf O O O O O Hf O Hf O O O O Hf O O O O Hf O O Hf O O Hf Hf O O Hf O Hf Hf O Hf O O O Hf O O O Hf O O O O O O Hf Hf O O Zr O O Ti O O O Zr Zr O O Zr O O O Zr O Zr Ti O O O O", "tags": "010100001111110111111101100110010010111010000111100000100001010011010010121221122121122112221112211121211111221211112211122212121221221222121222111111111111111111111111", "positions_angstrom": [[3.743, 9.258, 7.181], [6.201, 2.794, 10.764], [0.996, 9.025, 6.339], [4.345, 0.976, 10.448], [5.669, 6.847, 7.347], [3.729, 0.395, 7.394], [1.188, 6.043, 6.02], [9.689, 3.949, 5.788], [9.736, 9.636, 12.229], [2.049, 7.774, 12.931], [8.769, 1.647, 15.995], [8.683, 1.251, 9.246], [1.208, 7.8, 10.305], [3.236, 4.54, 11.78], [6.398, 7.084, 8.772], [9.735, 5.692, 15.637], [6.765, 10.314, 15.178], [7.549, 3.662, 10.813], [0.147, 4.531, 9.851], [8.524, 10.452, 10.222], [5.131, 4.434, 16.139], [1.87, 3.798, 12.317], [3.985, 4.706, 6.141], [10.471, 1.837, 12.071], [3.14, 0.219, 11.208], [5.349, 4.508, 5.216], [6.988, 3.467, 7.049], [8.673, 2.696, 10.034], [3.781, 9.48, 12.05], [10.188, 5.199, 8.454], [9.614, 4.097, 7.416], [2.542, 1.171, 12.338], [8.946, 6.193, 8.739], [3.477, 3.138, 6.38], [2.756, 5.961, 11.198], [4.702, 2.614, 8.461], [6.464, 3.453, 16.22], [8.412, 9.232, 11.325], [4.778, 2.482, 10.065], [4.295, 1.884, 7.077], [7.638, 1.169, 14.944], [2.595, 9.152, 6.032], [4.532, 5.652, 7.392], [8.241, 4.316, 5.083], [0.747, 9.041, 7.95], [3.764, 3.599, 10.609], [1.5, 6.904, 11.642], [8.252, 7.804, 10.558], [7.241, 9.076, 12.458], [8.18, 1.117, 6.045], [0.695, 7.567, 5.673], [9.844, 1.242, 8.054], [0.072, 10.287, 5.851], [0.232, 5.026, 5.202], [1.998, 10.25, 10.141], [2.716, 5.594, 5.616], [6.854, 4.629, 5.898], [5.634, 1.477, 6.265], [7.288, 1.22, 8.456], [8.342, 3.966, 12.184], [9.772, 1.103, 6.403], [9.856, 0.609, 12.947], [5.046, 8.304, 6.844], [3.22, 8.6, 8.574], [7.207, 5.162, 10.264], [7.685, 6.585, 9.625], [6.85, 6.189, 6.408], [1.756, 8.904, 9.249], [0.929, 5.877, 7.631], [10.278, 2.436, 5.605], [3.314, 8.692, 13.385], [7.044, 1.832, 6.96], [9.491, 2.936, 18.19], [3.045, 3.069, 21.904], [5.346, 1.036, 18.413], [1.796, 6.561, 23.49], [5.9, 4.816, 23.914], [0.55, 8.348, 16.237], [2.757, 10.082, 19.726], [0.65, 4.812, 23.917], [1.797, 3.063, 23.49], [1.66, 1.527, 19.586], [8.295, 3.063, 21.905], [9.471, 1.291, 20.254], [9.286, 4.845, 20.287], [9.708, 8.311, 22.386], [7.047, 3.064, 23.491], [9.431, 8.254, 20.203], [2.66, 3.304, 19.933], [0.652, 8.312, 23.911], [4.459, 8.315, 22.386], [5.574, 10.065, 22.101], [4.192, 1.276, 20.104], [5.25, 4.91, 18.452], [0.071, 3.31, 14.186], [0.652, 1.314, 23.913], [8.294, 6.567, 21.904], [3.554, 3.701, 18.187], [7.797, 4.38, 16.242], [5.418, 8.221, 18.707], [3.093, 4.817, 23.863], [8.116, 6.474, 19.718], [0.322, 6.56, 22.101], [6.564, 9.904, 18.236], [1.598, 8.387, 19.997], [9.116, 6.922, 17.972], [7.975, 10.042, 19.786], [1.608, 4.878, 20.073], [0.325, 3.064, 22.1], [3.043, 10.063, 21.903], [8.346, 8.056, 15.451], [9.709, 4.812, 22.387], [1.059, 1.586, 16.608], [2.871, 6.148, 15.344], [0.018, 1.208, 18.442], [4.667, 7.872, 13.867], [8.344, 1.317, 23.862], [1.796, 10.062, 23.488], [0.135, 8.343, 18.49], [4.09, 1.439, 16.909], [1.395, 10.002, 18.023], [9.71, 1.314, 22.387], [5.901, 1.314, 23.916], [7.045, 6.564, 23.489], [8.2, 3.116, 19.766], [3.094, 8.314, 23.861], [2.648, 6.579, 19.812], [3.093, 1.316, 23.856], [9.354, 10.051, 18.29], [8.341, 4.815, 23.859], [4.459, 4.815, 22.387], [6.873, 4.712, 19.661], [8.344, 8.314, 23.863], [8.293, 10.065, 21.905], [1.362, 10.085, 15.796], [5.573, 3.064, 22.102], [3.044, 6.564, 21.904], [5.902, 8.317, 23.913], [4.236, 4.838, 20.273], [0.32, 10.063, 22.101], [1.145, 4.24, 16.693], [4.461, 1.314, 22.385], [7.047, 10.064, 23.492], [5.573, 6.566, 22.099], [2.878, 2.702, 14.556], [4.634, 5.83, 14.582], [6.602, 6.576, 17.929], [0.246, 6.028, 12.143], [1.568, 2.253, 13.413], [1.383, 6.725, 18.138], [6.9, 8.19, 20.062], [4.342, 4.81, 12.938], [2.758, 2.799, 16.489], [9.804, 3.513, 15.991], [6.278, 2.916, 17.774], [2.877, 9.548, 14.701], [10.3, 4.071, 11.768], [6.51, 2.382, 15.024], [4.09, 9.772, 18.299], [6.984, 1.384, 19.778], [1.119, 6.252, 16.227], [0.473, 0.464, 14.172], [6.75, 8.553, 14.281], [8.126, 6.512, 16.275], [8.382, 1.011, 13.502], [4.148, 8.287, 20.305], [6.498, 6.546, 15.042], [4.097, 6.603, 18.33]]}, "structure_after_r2SCAN": {"cell_angstrom": [10.5, 10.5, 29.0], "elements": "Si O Si O Si O Si Si O O O Si O Si O O O Si O O O O Si O Si O O O O Si O O O O O O Si Si Si Si Si O O O O O Si O O O O O O O O O Si O O O Si Si O O O Si O Si O O Si Si O O Hf Hf O O Hf O Hf O O O O Hf Hf O Hf O Hf O O Hf O O O O O Hf O Hf O O O O Hf O O O O Hf O O Hf O O Hf Hf O O Hf O Hf Hf O Hf O O O Hf O O O Hf O O O O O O Hf Hf O O Zr O O Ti O O O Zr Zr O O Zr O O O Zr O Zr Ti O O O O", "tags": "010100001111110111111101100110010010111010000111100000100001010011010010121221122121122112221112211121211111221211112211122212121221221222121222111111111111111111111111", "positions_angstrom": [[3.743, 9.258, 7.181], [6.194, 2.81, 10.778], [0.996, 9.025, 6.339], [4.357, 1.001, 10.431], [5.669, 6.847, 7.347], [3.729, 0.395, 7.394], [1.188, 6.043, 6.02], [9.689, 3.949, 5.788], [9.755, 9.629, 12.18], [2.052, 7.793, 12.911], [8.756, 1.744, 15.839], [8.686, 1.279, 9.231], [1.185, 7.846, 10.302], [3.235, 4.582, 11.702], [6.398, 7.084, 8.772], [9.755, 5.772, 15.476], [6.762, 10.404, 15.065], [7.542, 3.675, 10.813], [0.148, 4.552, 9.854], [8.546, 10.482, 10.2], [5.16, 4.494, 16.0], [1.879, 3.824, 12.23], [3.985, 4.706, 6.141], [10.497, 1.846, 11.974], [3.143, 0.234, 11.142], [5.349, 4.508, 5.216], [6.988, 3.467, 7.049], [8.658, 2.725, 10.012], [3.771, 9.471, 11.947], [10.188, 5.199, 8.454], [9.614, 4.097, 7.416], [2.552, 1.174, 12.288], [8.946, 6.193, 8.739], [3.477, 3.138, 6.38], [2.742, 6.006, 11.146], [4.702, 2.614, 8.461], [6.49, 3.51, 16.047], [8.426, 9.251, 11.27], [4.786, 2.504, 10.054], [4.295, 1.884, 7.077], [7.637, 1.25, 14.786], [2.595, 9.152, 6.032], [4.532, 5.652, 7.392], [8.241, 4.316, 5.083], [0.747, 9.041, 7.95], [3.772, 3.644, 10.541], [1.489, 6.936, 11.616], [8.263, 7.814, 10.537], [7.228, 9.146, 12.374], [8.18, 1.117, 6.045], [0.695, 7.567, 5.673], [9.844, 1.242, 8.054], [0.072, 10.287, 5.851], [0.232, 5.026, 5.202], [1.989, 10.291, 10.087], [2.716, 5.594, 5.616], [6.854, 4.629, 5.898], [5.634, 1.477, 6.265], [7.288, 1.22, 8.456], [8.331, 3.966, 12.19], [9.772, 1.103, 6.403], [9.876, 0.625, 12.847], [5.046, 8.304, 6.844], [3.22, 8.6, 8.574], [7.212, 5.183, 10.283], [7.687, 6.592, 9.617], [6.85, 6.189, 6.408], [1.754, 8.92, 9.235], [0.929, 5.877, 7.631], [10.278, 2.436, 5.605], [3.325, 8.725, 13.305], [7.044, 1.832, 6.96], [9.535, 2.998, 18.026], [3.085, 3.141, 21.743], [5.387, 1.105, 18.256], [1.836, 6.633, 23.329], [5.94, 4.888, 23.753], [0.591, 8.414, 16.114], [2.811, 10.154, 19.568], [0.69, 4.884, 23.756], [1.837, 3.136, 23.329], [1.706, 1.609, 19.441], [8.335, 3.135, 21.744], [9.512, 1.367, 20.095], [9.327, 4.918, 20.122], [9.748, 8.384, 22.225], [7.087, 3.136, 23.33], [9.479, 8.32, 20.048], [2.704, 3.381, 19.779], [0.692, 8.384, 23.75], [4.499, 8.388, 22.225], [5.614, 10.137, 21.94], [4.237, 1.337, 19.948], [5.291, 4.978, 18.28], [0.074, 3.372, 14.048], [0.692, 1.386, 23.752], [8.334, 6.639, 21.743], [3.589, 3.788, 18.027], [7.814, 4.45, 16.086], [5.477, 8.294, 18.561], [3.133, 4.889, 23.701], [8.163, 6.541, 19.555], [0.362, 6.632, 21.94], [6.616, 9.979, 18.09], [1.654, 8.455, 19.85], [9.178, 6.982, 17.824], [8.022, 10.123, 19.623], [1.657, 4.95, 19.929], [0.364, 3.136, 21.939], [3.083, 10.135, 21.742], [8.37, 8.155, 15.336], [9.749, 4.884, 22.226], [1.078, 1.658, 16.463], [2.923, 6.202, 15.26], [0.068, 1.28, 18.301], [4.682, 7.92, 13.783], [8.384, 1.389, 23.701], [1.835, 10.134, 23.326], [0.19, 8.407, 18.355], [4.075, 1.51, 16.787], [1.441, 10.077, 17.897], [9.749, 1.386, 22.226], [5.941, 1.386, 23.755], [7.085, 6.637, 23.328], [8.248, 3.187, 19.604], [3.134, 8.386, 23.7], [2.699, 6.65, 19.648], [3.133, 1.388, 23.694], [9.406, 10.122, 18.138], [8.381, 4.887, 23.698], [4.499, 4.887, 22.226], [6.923, 4.764, 19.468], [8.384, 8.386, 23.701], [8.333, 10.138, 21.744], [1.396, 10.144, 15.687], [5.613, 3.136, 21.941], [3.084, 6.636, 21.743], [5.942, 8.389, 23.752], [4.29, 4.896, 20.109], [0.36, 10.135, 21.94], [1.148, 4.313, 16.554], [4.501, 1.386, 22.224], [7.087, 10.136, 23.33], [5.613, 6.638, 21.938], [2.907, 2.764, 14.428], [4.668, 5.888, 14.471], [6.666, 6.653, 17.779], [0.246, 6.058, 12.138], [1.588, 2.286, 13.314], [1.433, 6.786, 17.994], [6.951, 8.264, 19.912], [4.35, 4.849, 12.848], [2.774, 2.884, 16.348], [9.803, 3.591, 15.852], [6.313, 2.948, 17.587], [2.916, 9.622, 14.6], [10.284, 4.108, 11.766], [6.516, 2.468, 14.822], [4.14, 9.833, 18.142], [7.024, 1.462, 19.62], [1.142, 6.316, 16.084], [0.475, 0.501, 14.084], [6.76, 8.631, 14.192], [8.155, 6.588, 16.136], [8.391, 1.044, 13.361], [4.197, 8.363, 20.146], [6.522, 6.63, 14.955], [4.158, 6.676, 18.18]]}, "run_times": ["melt and quench of 2 cells with the learned potential PET-MAD, 64 runs (168 atoms): 2,771 to 4,837 s each on 4 vCPUs (AMD EPYC, Intel Xeon).", "r²SCAN relaxation, 128 runs (168 atoms): 106 to 725 s each on 16 vCPUs (AMD EPYC, Intel Xeon).", "HSE06 single point, 4 runs (168 atoms): 511 to 561 s each on 16 vCPUs (AMD EPYC)."]}